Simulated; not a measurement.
{"formula": "Ta2C", "space_group": "Pnma", "property": "orbital make-up of the electronic states", "method": {"name": "r²SCAN, with Löwdin's projections of the states", "program": "our DFT code", "known_error": "In our tests on 61 crystals, our DFT code and VASP agreed within 0.05 eV on a centre and 1 point on a share nine times in ten, but another choice of orbitals often changes a share by 10 to 60% of itself, and typically moves a centre by 0.1 eV, or by 0.3 for an early metal's d and 0.7 for a metal's p."}, "notes": ["Our DFT code projects the states on free atoms' orbitals, made orthogonal by Löwdin's method, and our own script averages over energy, so counts and shares are approximate.", "A shell's centre is the mean energy of the middle 80% of its filled states, over all its element's atoms, and its marks are the means around their 10% and 90% points. Its count includes its share of the bonds, so a formally empty shell has one too.", "Energies are from the Fermi level, and states are counted down to −17 eV. A shell may have gaps between its marks, so its centre is a mean and needn't be a level. Weight in a distant band can pull a mark far out, and the centre too.", "Densities of states are of both spins, and are converged to about 5%, except beside narrow peaks and in dips. Those at the Fermi level are averaged over about 0.1 eV, so beside a steep edge they take in its tail.", "The rest of the states lies in shells that aren't named, such as most elements' outer s, or in no orbital, as between the atoms. Most metals' empty p shells aren't projected on, so their neighbours' counts and shares take in part of that weight.", "These states are calculated without spin–orbit coupling, which would split Ta 5d."], "values": {"filled_shells": {"Ta 5d": {"electrons_per_atom": 3.8, "centre_eV": -2.96, "lower_mark_eV": -7.7, "upper_mark_eV": -0.8}, "C 2p": {"electrons_per_atom": 3.3, "centre_eV": -4.72, "lower_mark_eV": -6.6, "upper_mark_eV": -2.5}}, "states_at_the_fermi_level_per_eV_per_atom": 0.18, "mean_states_per_eV_per_atom_in_ranges_from_the_fermi_level": {"−1.5 to 0 eV": 0.53, "−0.3 to 0 eV": 0.18, "0 to 0.3 eV": 0.19, "0 to 1.5 eV": 0.34}, "shares_at_the_fermi_level_percent": {"Ta 5d": 91, "C 2p": 5, "the rest": 4}, "states_at_the_fermi_level_per_eV_per_atom_of_its_element": {"Ta 5d": 0.24, "C 2p": 0.026}}, "structure": {"cell": {"a": 10.912, "b": 3.072, "c": 4.934}, "sites": [["Ta", "4c", 0.0456, 0.25, 0.2501], ["Ta", "4c", 0.2043, 0.25, 0.7357], ["C", "4c", 0.3772, 0.25, 0.4908]], "relaxed_in": "r²SCAN", "starting_structure": "a calculated one from the Alexandria database"}, "ground_state": {"method": "r²SCAN", "program": "our DFT code", "energy_above_hull_meV_per_atom": 10, "magnetic_order": "none"}, "notes_on_the_results": {"notes": ["Within 1.5 eV of the Fermi level the density of states, per eV and atom and averaged over about 0.1 eV, is highest (1.08) at −0.95 eV. It stays above half of that from −1.23 to −0.63 eV. Within 1.5 eV of the Fermi level it is lowest (0.16) at −0.10 eV.", "The remaining notes are on the crystal's structure and ground state.", "The crystal lies 10 meV per atom above another structure of this formula, a measured one (COD 8101059) in space group P-3m1."]}, "run_times": {"this_property": ["Our DFT code, r²SCAN single point with density of states (12 atoms, 336 k-points, 1,638-point k-mesh for the density of states): 26 s on 16 vCPUs (AMD EPYC)."]}}